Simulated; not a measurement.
{"formula": "SrZrO3", "space_group": "Cmcm", "property": "point defect", "of": {"defect": "Zr vacancy"}, "method": {"name": "r²SCAN supercell at one k-point, searched from several starting structures in PBEsol, corrected for its size, and set against HSE06's band edges", "program": "VASP 6.6.1, with our DFT code for the band edges and the permittivity, and pydefect 0.10.1 for the correction", "known_error": "This sort of defect wasn't checked systematically, but donors' levels deeper than 0.1 eV were 0.4 eV from measured ones on average, and anion vacancies' 0.6 eV; formation energies were 0.5 eV off for Schottky and Frenkel pairs, nearly all in halides, and a like calculation of neutral oxygen vacancies was 0.8 eV off."}, "notes": ["Charges from +4 to −4 were calculated, in a supercell of 80 atoms whose images lie 11.6 Å apart. There, at one mean-value k-point, away from Γ, VASP relaxed 78 defect structures with PBEsol, and then, with r²SCAN, the best at each charge that the defect held. A relaxation stops, often at its first step in the second functional, once it is predicted to gain under 4 meV more in the first or 8 meV in the second, and that gain is counted. One that runs out of steps may have up to 50 meV left. The size correction (after Kumagai and Oba) uses a static permittivity of 43 to 52 by axis.", "Each charge's spin was chosen at a k-point that splits degenerate levels, and in PBEsol unless another came close there, so a higher one may be the true one. Only the nearest neighbours are listed, so longer bonds may be left out.", "The remaining notes are on the crystal's structure and ground state.", "A real form can lie above another if it is made at high pressure or temperature. DFT can also misrank two forms, as r²SCAN puts rutile above anatase, and hcp Co above bcc.", "The gap in r²SCAN is typically 20 to 30% too narrow, by our tests."], "caution": "Some of these results are doubtful; see the notes after them.", "values": {"stable_charges": null, "transition_levels": null, "formation_energy_with_fermi_level_at_valence_band_top_eV": null, "formation_energy_with_fermi_level_in_mid_gap_eV": null}, "structure": {"cell": {"a": 8.176, "b": 8.267, "c": 8.24}, "sites": [["Sr", "4c", 0, 0.0063, 0.25], ["Sr", "4c", 0, 0.5116, 0.25], ["Zr", "8d", 0.25, 0.25, 0], ["O", "8e", 0.2088, 0, 0], ["O", "8f", 0, 0.2882, 0.0443], ["O", "8g", 0.2036, 0.7453, 0.25]], "relaxed_in": "r²SCAN", "starting_structure": "a calculated one from the Materials Project"}, "ground_state": {"method": "r²SCAN", "program": "our DFT code", "energy_above_hull_meV_per_atom": 7, "magnetic_order": "none"}, "notes_on_the_results": {"notes": ["The band edges are HSE06's, by our DFT code, 5.1 eV apart. Aligned by the mean electrostatic potential, HSE06's valence-band top lies 0.72 eV below r²SCAN's, and its conduction-band bottom 0.29 eV above r²SCAN's, whose gap is 4.08 eV with the supercell's settings. Unless it is said below, a deep level stays put while those edges move, so its depth changes by that edge's shift.", "The defect's levels aren't settled, since the perfect crystal itself gains by the distortion that the defect sets off.", "What follows is what came out all the same, and none of it is settled. Started from the distortion around one of the defect's states, the perfect supercell falls by 0.52 eV in PBEsol, and each state's energy may hold a gain of that kind. As the Fermi level rises through the gap, the defect's charge goes from +4 to +3, then +1, then 0, then −3, then −4. (+4/+3) lies 1.01 eV above the valence-band top and 4.08 eV below the conduction-band bottom. (+3/+1) lies 1.40 eV above the valence-band top and 3.69 eV below the conduction-band bottom. It takes more than one electron at once (negative U), and there the charge +2 lies 0.37 eV higher. (+1/0) lies 1.40 eV above the valence-band top and 3.69 eV below the conduction-band bottom. (0/−3) lies 1.50 eV above the valence-band top and 3.59 eV below the conduction-band bottom. It takes more than one electron at once (negative U), and there the charge −1 lies 0.39 eV higher and −2 lies 0.32 eV higher. (−3/−4) lies 1.51 eV above the valence-band top and 3.58 eV below the conduction-band bottom: its hole traps itself on a single O (one with 3 Sr and 1 Zr neighbours). That comes from the closed shell's own orbital, counted from the band edge, which avoids the self-interaction that spreads such a carrier. This level moves with that edge, so HSE06's shift is no part of its depth.", "At a charge of −4, its 6 nearest O (at first 2.10 Å away) move about 0.2 Å outwards. At a charge of 0, one O atom nearby moves 1.8 Å, and then has 2 O at 1.46 Å. At a charge of +1, with one unpaired electron and 85% of the atoms' spin on three O, one O atom nearby moves 1.8 Å, and then has 2 O at 1.36 Å. At a charge of +3, with one unpaired electron and 91% of the atoms' spin on two O, one O atom nearby moves 1.9 Å, into the empty site, and then has 2 O at 1.46 Å, while one other O atom moves 1.8 Å, and 5 atoms have between them formed 3 O–O bonds of 1.34 to 1.46 Å. At a charge of +4, with two unpaired electrons and 60% of the atoms' spin on two O, one O atom nearby moves 1.7 Å, and then has 2 O at 1.41 Å, while one other O atom moves 1.6 Å, and 5 atoms have between them formed 3 O–O bonds of 1.31 to 1.41 Å. At a charge of −3 the defect has the trapped hole. 74% of its orbital is on one O, with 10% on another O nearby. The first O's bond to Zr, of 1.96 Å, lengthens by 0.19 Å, and its 3 bonds to Sr, of 2.40 to 2.65 Å, lengthen by between 0.01 and 0.15 Å. Farther out, one Sr at 4.76 Å moves most, by 0.38 Å inwards.", "At a charge of −2 it can rearrange, but the best such structure that was found misses being stable by 0.32 eV where it comes nearest: one O atom nearby moves 2.1 Å, and then has 1 O at 1.47 Å.", "Formation energy, not settled: 1.93 eV with the Fermi level in mid-gap (0.90 eV at the valence-band top and −8.24 eV at the conduction-band bottom), under the conditions of growth that favour the defect most, with a chemical potential, counted from the element at 0 K, of −9.76 eV for Zr, in equilibrium with O₂ gas at 1000 K and 1 bar and solid Sr₄Zr₃O₁₀ from the Materials Project. Under the conditions that favour it least, it costs 9.72 eV more. Where the energy is below zero, the defect would form until it had moved the Fermi level.", "At a charge of 0 the defect can capture an electron from the conduction-band bottom, which frees 3.20 eV. Its luminescence isn't settled, since its levels aren't, so these numbers are only for information. The atoms then rearrange, by 21.8 amu^½ Å in mass-weighted distance, and give 3.33 eV to phonons, which is more than that, so it gives off no light. Of that relaxation, 0.38 eV is the correction for the cell's size, mostly for the ions' polarisation beyond it. The motion and its forces are only those within the cell. An atom moves by 1.5 Å or more, so that distance is too long if a like site lies nearer. By the forces that set off that motion, the phonons' mean energy is 44 meV, and so the Huang–Rhys factor is 76. The two states' parabolas cross 0.00 eV up, which is the classical barrier to capture without light. Any error in HSE06's gap passes into these energies. This capture is at the level (0/−1), 1.89 eV above the valence-band top and 3.20 eV below the conduction-band bottom. That isn't among the levels above, since the state at a charge of −1 misses being stable by 0.39 eV where it comes nearest. In that state, with one unpaired electron and 77% of the atoms' spin on two O, one O atom nearby moves 2.0 Å, and then has 1 O at 1.35 Å.", "At a charge of −2 and −4 at least one starting structure didn't settle, or rearranged the whole cell, and is left out. At a charge of −2 or above, the vacancy's holes can bond the anions around it in many ways. So further starting structures brought those anions together, or moved one towards the empty site. The most promising new structures, if any, were also relaxed in r²SCAN, and count where it finds them clearly lower. A still lower one isn't ruled out.", "The remaining notes are on the crystal's structure and ground state.", "The crystal lies 7 meV per atom above another structure of this formula, a measured one (COD 1528398) in space group Pnma."]}, "run_times": {"this_property": ["Our DFT code, r²SCAN single point (20 atoms, 32 k-points): 12 s on 4 vCPUs (AMD EPYC).", "Our DFT code, HSE06 single point with band energies (20 atoms, 32 k-points, bands at 1 k-point): 47 s on 16 vCPUs (AMD EPYC).", "Our DFT code, r²SCAN single point with band energies (20 atoms, 64 k-points, bands at 4 k-points): 15 s on 4 vCPUs (AMD EPYC).", "Our DFT code, r²SCAN DFPT Γ-point phonons, permittivity and Born charges with their ground state (20 atoms, 32 k-points, further k-points of its own for the field's response): 44 s on 16 vCPUs (AMD EPYC).", "pydefect, finite-size charge corrections, 79 runs: 2 to 4 s each on 4 vCPUs, summing to 3.7 min.", "Its runs, timed or not, include those on the perfect crystal, and any on an element, but not those behind its hull of competing phases."]}}